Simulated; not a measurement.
{"formula": "Ca2Pd2Ag", "space_group": "Immm", "property": "Bader charges", "method": {"name": "r²SCAN, with Bader's analysis of the density", "program": "our DFT code", "known_error": "In our tests on over 100 crystals, our DFT code's and VASP's mean charges of an element differed by 0.01 e in the median, and by about 0.3 e at most, in perchlorates, where our DFT code's match a calculation with all the electrons."}, "notes": ["A Bader charge is not an oxidation state: in a salt it's usually smaller, and in an alloy it also counts how the atoms share the space.", "Our own script averages the atoms' charges, and gives any maximum of the density on a bond between two like atoms of a non-metal or metalloid to those atoms.", "Electrons between the atoms, as in an electride, count as an atom's unless the density has a maximum there."], "values": {"mean_charges_e": {"Ca": 1.37, "Pd": -1.08, "Ag": -0.57}, "mean_basin_volumes_Å3": {"Ca": 14.4, "Pd": 27.2, "Ag": 25.9}}, "structure": {"cell": {"a": 4.475, "b": 5.786, "c": 8.421}, "sites": [["Ca", "4i", 0, 0, 0.2975], ["Pd", "4g", 0, 0.2688, 0], ["Ag", "2b", 0, 0.5, 0.5]], "relaxed_in": "r²SCAN", "starting_structure": "a calculated one from the Materials Project"}, "ground_state": {"method": "r²SCAN", "program": "our DFT code", "energy_above_hull_meV_per_atom": 0, "magnetic_order": "none"}, "run_times": {"this_property": ["Our DFT code, r²SCAN single point with Bader charges (5 atoms, 864 k-points): 10 s on 4 vCPUs (AMD EPYC)."]}}